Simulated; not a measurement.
{"formula": "Ag2ICl2", "space_group": "Immm", "property": "plasma frequency and Fermi velocity", "method": {"name": "r²SCAN+rVV10", "program": "The DFT code and BoltzTraP2 26.3.1", "known_error": "In our tests on 28 metals, its plasma frequencies missed the measured ones by 13% in the median and were mostly too high, most of all in the magnets Fe and FeSn, at 1.7 and 2.6 times the measured."}, "notes": ["BoltzTraP2 interpolated the bands from 639 irreducible k-points. The sums over the Fermi surface are at 300 K, without spin–orbit coupling. The plasma frequency is Drude's, unscreened. All electrons are taken to have one mean free path λ, which isn't calculated. Correlations that make electrons heavier are left out."], "caution": "Some of these results are doubtful; see the notes after them.", "structure": {"cell": {"a": 3.836, "b": 5.74, "c": 11.841}, "sites": [["Ag", "4i", 0, 0, 0.1763], ["I", "2b", 0, 0.5, 0.5], ["Cl", "4j", 0.5, 0, 0.3195]], "relaxed_in": "r²SCAN+rVV10", "starting_structure": "a calculated one from the Alexandria database"}, "values": {"plasma_frequency_eV": 2.68, "rms_fermi_velocity_1e5_m_per_s": 4.32, "resistivity_times_mean_free_path_1e-16_ohm_m2": 31.6, "lowest_plasma_frequency_eV": 0.73, "highest_plasma_frequency_eV": 4.51, "resistivity_times_mean_free_path_along_best_axis_1e-16_ohm_m2": 11.4, "resistivity_times_mean_free_path_along_worst_axis_1e-16_ohm_m2": 362}, "ground_state": {"method": "r²SCAN+rVV10", "program": "dft", "energy_above_hull_meV_per_atom": 31, "magnetic_order": "none"}, "notes_on_the_results": {"notes": ["The plasma frequency is 4.51 eV along a, 0.80 along b and 0.73 along c, with a root mean square of 2.68. On their own k-mesh, these sums have 0.38 states per eV and atom at the Fermi level.", "The resistivity times λ is 11.4 × 10⁻¹⁶ Ω m² along a, 225 along b and 362 along c, with a harmonic mean of 31.6.", "Its free electrons move almost only along one direction. Such a metal often opens a gap by a Peierls distortion, which needs a larger cell or less symmetry than the relaxation allows.", "The remaining notes are on the crystal's structure and ground state.", "By the formula's charges, there are holes on its Ag or its anions, which r²SCAN+rVV10 may spread too far. So the real crystal may have moments or a gap, as most other salts with such holes do in our calculations."]}, "run_times": {"this_property": ["r²SCAN+rVV10 single point with band energies (5 atoms, 320 k-points, bands at 100 k-points): 18 s on 4 vCPUs (Intel Xeon).", "r²SCAN+rVV10 single point with band energies, 4 runs (5 atoms, 320 k-points): from 10 s (bands at 249 k-points) to 16 s (bands at 320 k-points) on 16 vCPUs (Intel Xeon), summing to 49 s.", "BoltzTraP2, band interpolation and Boltzmann transport, 3 runs (5 atoms, 2 bands): from 2 s (100 irreducible k-points) to 4 s (639 irreducible k-points) on 4 vCPUs (AMD EPYC), summing to 9 s.", "Together these used 15 vCPU-minutes."]}}